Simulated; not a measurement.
{"formula": "Tl2Np3SnS8", "space_group": "R3m", "property": "relaxed structure and formation energy", "method": {"name": "r²SCAN+rVV10", "program": "dft", "known_error": "On compounds of Pa to Cm in our tests, with or without rVV10, it missed over 50 measured formation enthalpies by 0.07 to 0.08 eV per atom and 147 volumes by 2.2% on average."}, "notes": ["A learned potential took the relaxation's first steps, and DFT finished it. No distortion of lower symmetry was looked for, except any that an order of spins or orbitals brings, so the crystal may be unstable against one.", "The values with spin–orbit coupling rest on a further run, with no atom moved and the spins started along c. All the others leave it out. With Pa to Cm we haven't tested the coupling's effect on the formation energy against measurement, and it can differ much between functionals and between programs.", "The hull is built from a list of measured and predicted phases of these elements, in the same method. Most of those were relaxed by a learned potential and then loosely by DFT, which in a few left the potential's cell as it was.", "In our tests the cohesive energies of Th to Cm missed by up to 1 eV per atom.", "Without spin–orbit coupling, which lowers free atoms of Tl, Pb, Bi and Po, the cohesive energy is too high.", "A label such as Tl1 counts that element's sites, in the structure's order.", "Our list of phases has no other structure of this formula, so none was compared.", "A partly filled 5f shell has several states in r²SCAN, and a calculation can end in one that is up to 0.1 eV per atom above the lowest, with another gap and another ranking of the magnetic orders.", "The moments on neptunium are the spins alone, without the orbital moment, which opposes the spin and is usually as large or larger. The real moments on neptunium, and their order, may be quite different, or they may vanish.", "Neptunium has no stable isotope, so this crystal is radioactive.", "r²SCAN+rVV10 can choose the wrong magnetic order, or give one to a crystal that really has none."], "caution": "Some of these results are doubtful; see the notes after them.", "structure": {"cell": {"a": 8.013, "c": 23.041}, "sites": [["Tl", "3a", 0, 0, 0], ["Tl", "3a", 0, 0, 0.3635], ["Np", "9b", 0.1651, 0.8349, 0.2036], ["Sn", "3a", 0, 0, 0.7574], ["S", "3a", 0, 0, 0.1408], ["S", "3a", 0, 0, 0.5968], ["S", "9b", 0.1623, 0.8377, 0.4721], ["S", "9b", 0.1793, 0.8207, 0.9328]], "relaxed_in": "r²SCAN+rVV10", "before_relaxation": {"source": "a calculated one from the Alexandria database", "space_group": "R3m", "cell": {"a": 8.037, "c": 23.279}, "sites": [["Tl", "3a", 0, 0, 0], ["Tl", "3a", 0, 0, 0.3639], ["Np", "9b", 0.1651, 0.8349, 0.2047], ["Sn", "3a", 0, 0, 0.7601], ["S", "3a", 0, 0, 0.144], ["S", "3a", 0, 0, 0.5956], ["S", "9b", 0.1621, 0.8379, 0.4754], ["S", "9b", 0.181, 0.819, 0.9329]]}}, "values": {"formation_energy_eV_per_atom": -1.257, "energy_above_hull_meV_per_atom": 149, "cohesive_energy_eV_per_atom": 4.65, "band_gap_eV": 0.71, "gap_is_direct": false, "least_direct_gap_eV": 0.74, "density_g_per_cm3": 5.81, "volume_Å3_per_atom": 30.5, "magnetic_order": "antiferromagnetic", "kind_of_order_is_decided_in_this_method": true, "net_moment_μB_per_formula_unit": 0.0, "formation_energy_with_spin_orbit_eV_per_atom": -1.234, "band_gap_with_spin_orbit_eV": 0.65, "dimensions_of_bonding": 3, "is_polar": true, "nearest_neighbours_Å": {"Sn–S": 2.62, "Np–S": 2.64, "Tl–S": 2.93}, "neighbours": {"Tl1": "4 S (3 at 2.93 and 1 at 3.24 Å) [TlS₄, with angles of 95 and 122°]", "Tl2": "6 S (3 at 3.10 and 3 at 3.37 Å)", "Np": "6 S (2 at 2.64, 2 at 2.71 and 2 at 2.74 Å) [NpS₆ octahedron, angles 84 to 97°]", "Sn": "3 S at 2.62 Å [SnS₃ trigonal pyramid]", "S1": "3 Np at 2.71 Å and 1 Tl at 3.24 Å", "S2": "3 Np at 2.71 Å", "S3": "1 Sn at 2.62 Å, 2 Np at 2.74 Å and 1 Tl at 3.37 Å", "S4": "2 Np at 2.64 Å (97° apart) and 2 Tl at 2.93 and 3.10 Å"}, "shortest_distances_of_other_pairs_Å": {"Np–Np": 3.97}, "lowest_mixture_of_other_formulas": [{"formula": "Np3S5", "space_group": "Pnma", "share_of_atoms": 0.571, "formation_energy_eV_per_atom": -2.07, "structure_is_from": "the Materials Project"}, {"formula": "Tl2SnS3", "space_group": "Pnma", "share_of_atoms": 0.429, "formation_energy_eV_per_atom": -0.519, "structure_is_from": "our own calculations"}], "energy_above_that_mixture_meV_per_atom": 149}, "notes_on_the_results": {"notes": ["Through its 4 S, Tl1 shares corners with 3 Tl (Tl–S–Tl 102°) and 9 Np. Through its 6 S, Tl2 shares edges with 6 Np, and corners with 3 Tl (Tl–S–Tl 102°) and 3 Sn. Through its 6 S, Np shares edges with 2 Tl and 4 Np, and corners with 3 Tl and 2 Sn. Through its 3 S, Sn shares corners with 3 Tl and 6 Np.", "The formation energy is relative to hcp Tl, α-Np, grey Sn and orthorhombic S₈.", "The Tl₂SnS₃ in the mixture lies 18 meV per atom below a measured form, which is in space group C2/m (COD 1540278).", "In its magnetic order, a distortion shifts atoms by up to 0.01 Å, which is averaged out in the structure that is given.", "Its gap is called direct or indirect in the zone of the magnetic cell, which is twice as large as the crystal's primitive cell and folds its bands. r²SCAN puts the filled 5f levels of neptunium too high and the empty ones too low, so the real gap may be much wider than r²SCAN's.", "Spin–orbit coupling changes the gap by at most a third, and on average narrows the direct gaps by under a third of the least one, so the bands are taken not to be inverted by it. Its band edges weren't searched for again with spin–orbit coupling, so its gap with that may be too wide."]}, "run_times": {"relaxation_and_ground_state": ["The learned potential PET-OMat, first guess at the structure, which DFT may not use (14 atoms): 6 s on 4 vCPUs (AMD EPYC).", "r²SCAN+rVV10 single point, 5 runs (14 atoms): from 92 s (3×3×3 k-mesh, light settings) to 13 min (25 k-points, spin-polarised) on 4 vCPUs (Intel Xeon), summing to 29 min.", "r²SCAN+rVV10 single point, 6 runs (spin-polarised): from 69 s (28 atoms, 16 k-points, light settings) to 38 min (28 atoms, 64 k-points) on 16 vCPUs, summing to 59 min.", "r²SCAN+rVV10 relaxation, with its SCF unconverged, 4 runs (spin-polarised): from 3.8 min (28 atoms, 30 k-points) to 6.8 min (28 atoms, 64 k-points) on 16 vCPUs, summing to 19 min.", "r²SCAN+rVV10 relaxation, 2 runs (14 atoms, spin-polarised): 3.2 min (108 k-points, 2 steps) and 23 min (4×4×4 k-mesh, 9 steps) on 16 vCPUs.", "r²SCAN+rVV10 relaxation, 2 runs (28 atoms, spin-polarised): 26 min (64 k-points, 2 steps) and 37 min (30 k-points, 8 steps) on 32 vCPUs (Intel Xeon).", "r²SCAN+rVV10 single point with band energies, 3 runs (28 atoms, spin-polarised): from 14 min (15 k-points, bands at 8 k-points) to 36 min (64 k-points, bands at 64 k-points) on 16 vCPUs, summing to 67 min.", "r²SCAN+rVV10+SOC single point with band energies (28 atoms, 15 k-points, bands at 8 k-points): 29 min on 16 vCPUs (AMD EPYC).", "Together these used 89 vCPU-hours."]}}